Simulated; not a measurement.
{"formula": "TiP2O6F2", "space_group": "P-3", "property": "band gap", "method": {"name": "HSE06, without phonons or spin–orbit coupling, but for the values that name the coupling", "program": "dft"}, "notes": ["HSE06's band edges were sought on its k-mesh, at points where the ground state's bands lie at or near their edges, and where its own levels pointed to a narrower gap. So a place that symmetry doesn't fix is usually taken from those bands, and is only rough.", "Coordinates of k are in the reciprocal axes of the conventional cell."], "caution": "The crystal's structure or ground state is in some doubt; see the notes after the results.", "values": {"band_gap_eV": 4.98, "gap_type": "indirect", "valence_top_at": "near k = (0, 0.33, 0.33)", "conduction_bottom_at": "Γ", "least_direct_gap_eV": 5.04, "least_direct_gap_at": "L", "band_gap_with_spin_orbit_eV": 4.98}, "structure": {"cell": {"a": 5.057, "c": 6.332}, "sites": [["Ti", "1a", 0, 0, 0], ["P", "2d", "1/3", "2/3", 0.2405], ["O", "6g", 0.0914, 0.3479, 0.1763], ["F", "2d", "1/3", "2/3", 0.4841]], "relaxed_in": "r²SCAN+rVV10", "starting_structure": "a calculated one from the Open Quantum Materials Database"}, "ground_state": {"method": "r²SCAN+rVV10", "program": "dft", "energy_above_hull_meV_per_atom": 0, "band_gap_eV": 3.65, "magnetic_order": "none"}, "notes_on_the_results": {"notes": ["Spin–orbit coupling doesn't change the gap in r²SCAN on this structure, and so is taken not to change HSE06's.", "The remaining notes are on the crystal's structure and ground state.", "The crystal's relaxation moved far from the starting structure."], "on_the_method": {"known_error": "In our tests on 35 oxides of early transition metals to which it gave over 4 eV, HSE06's gap was always wider than the measured one, mostly an edge of absorption, by 1.0 eV on average."}}, "run_times": {"this_property": ["HSE06 single point with band energies (11 atoms, 36 k-points, bands at 2 k-points): 9 s on 16 vCPUs (AMD EPYC).", "r²SCAN single point, 2 runs (11 atoms): 6 s (81 k-points) and 10 s (288 k-points) on 4 vCPUs (AMD EPYC).", "r²SCAN single point with band energies, 2 runs (11 atoms, 81 k-points): 7 s (bands at 27 k-points) and 12 s (bands at 89 k-points) on 4 vCPUs (AMD EPYC).", "r²SCAN+SOC single point with band energies (11 atoms, 81 k-points, with a search for the band edges over many further k-points): 7 s on 16 vCPUs (AMD EPYC).", "Together these used 6.6 vCPU-minutes.", "Of these, the runs added for a study of the band edges with spin–orbit coupling (methods run: r²SCAN, r²SCAN+SOC) used 4.2 vCPU-minutes.", "A calculation may also rest on runs that weren't added for it."]}}